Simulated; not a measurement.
{"formula": "ZnGeO3", "space_group": "R3c", "property": "point defect", "of": {"defect": "O vacancy"}, "method": {"name": "HSE06 supercell at one k-point, with the atoms held where r²SCAN left them after a search in PBEsol, and corrected for its size", "program": "VASP 6.6.1, with our DFT code for the band gap and the permittivities, and pydefect 0.10.1 for the correction", "known_error": "Seven anion vacancies' levels were 0.5 eV from measured ones on average."}, "notes": ["Charges from +2 to 0 were calculated, in a supercell of 80 atoms whose images lie 10.0 Å apart. There, at one mean-value k-point, away from Γ, VASP relaxed seven defect structures with PBEsol, and then, with r²SCAN, the best at each charge that the defect held. A relaxation stops, often at its first step in the second functional, once it is predicted to gain under 4 meV more in the first or 8 meV in the second, and that gain is counted. One that runs out of steps may have up to 50 meV left. The size correction (after Kumagai and Oba) uses a static permittivity of 14 to 26 by axis.", "The remaining notes are on the crystal's structure and ground state.", "The gap of an oxide of Zn, Cd, In or tetravalent Sn in r²SCAN is often half the real one."], "caution": "Some of these results are doubtful; see the notes after them.", "values": {"host_band_gap_eV": 3.68, "stable_charges": [2, 0], "further_charges_may_be_stable": true, "transition_levels": [{"charges": "+2/0", "above_valence_band_eV": 2.75, "below_conduction_band_eV": 0.93}]}, "structure": {"cell": {"a": 5.016, "c": 13.051}, "sites": [["Zn", "6a", 0, 0, 0], ["Ge", "6a", 0, 0, 0.2238], ["O", "18b", 0.0542, 0.345, 0.2967]], "relaxed_in": "r²SCAN", "starting_structure": "a calculated one from the Open Quantum Materials Database"}, "ground_state": {"method": "r²SCAN", "program": "our DFT code", "energy_above_hull_meV_per_atom": 81, "magnetic_order": "none"}, "notes_on_the_results": {"notes": ["VASP then ran HSE06 on three of the defect's structures and on the perfect cell, with the atoms held. Those are the states that were stable in r²SCAN or might become so, and the hybrid hasn't tested any other charge. The valence-band top is the perfect cell's highest level, moved by r²SCAN's step from its k-point to the true top, and the gap of 3.7 eV is HSE06's by our DFT code.", "As the Fermi level rises through the gap, the defect's charge goes from +2 to 0. (+2/0) lies 2.75 eV above the valence-band top and 0.93 eV below the conduction-band bottom. It takes more than one electron at once (negative U), and there the charge +1 lies 0.17 eV higher. No negative state was found to be stable in the gap.", "Counting from the valence-band top, the study from r²SCAN's energies, in the same gap, has (+2/0) at 2.74 eV.", "At a charge of +2, its 2 nearest Ge (at first 1.87 to 1.95 Å away) move about 0.25 Å outwards, and its 2 nearest Zn (at first 1.97 to 2.28 Å away) move about 0.15 Å outwards. At a charge of 0, its 2 nearest Ge (at first 1.87 to 1.95 Å away) move by up to 0.1 Å outwards and 0.3 Å inwards, and its 2 nearest Zn (at first 1.97 to 2.28 Å away) move by up to 0.1 Å outwards and 0.2 Å inwards.", "No run was made at a negative charge, since the search stops where PBEsol shows no level of the defect's own for more electrons, so such a state isn't ruled out.", "HSE06 often makes so wide a gap too narrow, by a few tenths of an eV or, in the widest, by over 2 eV, so levels may lie further from one edge or both than is given, and one just inside the true gap may be missed.", "The remaining notes are on the crystal's structure and ground state.", "Another structure of this formula, one from the Materials Project in space group R-3, lies 65 meV per atom below the crystal."]}, "run_times": {"this_property": ["Our DFT code, r²SCAN single point (10 atoms, 98 k-points): 5 s on 4 vCPUs (Intel Xeon 6975P-C).", "Our DFT code, HSE06 single point (10 atoms, 98 k-points): 15 s on 16 vCPUs (AMD EPYC).", "Our DFT code, r²SCAN single point with band energies (10 atoms, 6×6×6 k-mesh, bands at 4 k-points): 7 s on 4 vCPUs (AMD EPYC).", "Our DFT code, r²SCAN DFPT Γ-point phonons, permittivity and Born charges with their ground state (10 atoms, 162 k-points, further k-points of its own for the field's response): 2.2 min on 4 vCPUs (AMD EPYC 7R43).", "pydefect, finite-size charge corrections, 8 runs: 2 to 3 s each on 4 vCPUs (Intel Xeon), summing to 17 s.", "Its runs, timed or not, include those on the perfect crystal, and the semilocal search for the defect's structures."]}}